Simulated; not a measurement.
{"formula": "C4H14F6N2O6P2U2", "space_group": "P2_1/c", "property": "magnetic ground state among collinear orders", "method": {"name": "r²SCAN+rVV10", "program": "dft", "known_error": "On compounds of Ce, Yb and the actinides in our tests, it told rightly whether a magnet has a net moment or is an antiferromagnet in 29 of 41, and gave moments to 30 of 43 that have no magnetic order. Its competing phases and elements may have used any of our builds. Put on one zero, their energies agreed within 0.13 meV per atom in nine of ten, but about one magnetic run in fifty ended in another state."}, "notes": ["The moments are spins alone, and a site's is that within a sphere whose radius is about 0.4 of its atom's shortest bond.", "The values with spin–orbit coupling rest on a further run, with no atom moved and the spins started along c. All the others leave it out. A small change in an actinide's spin doesn't show that the coupling matters little.", "A partly filled 5f shell has several states in r²SCAN, and a calculation can end in one that is up to 0.1 eV per atom above the lowest, with another gap and another ranking of the magnetic orders.", "The moments on uranium are the spins alone, without the orbital moment, which opposes the spin and is usually as large or larger. The real moments on uranium, and their order, may be quite different, or they may vanish.", "r²SCAN puts the filled 5f levels of uranium too high and the empty ones too low, so the real gap may be much wider than r²SCAN's.", "With spin–orbit coupling a gap in r²SCAN+rVV10 is usually too narrow, so it needn't be nearer the real one than the gap without."], "caution": "Some of these results are doubtful; see the notes after them.", "values": {"magnetic_order": "ferromagnetic", "kind_of_order_is_decided_in_this_method": false, "net_moment_μB_per_formula_unit": 2.0, "magnetisation_T": 0.13, "site_moments_μB": {"U": 1.65}, "with_spin_orbit": {"sizes_of_spin_moments_μB": {"U": 1.56}, "net_spin_moment_μB_per_formula_unit": 1.9}, "without_it_on_the_same_k_points": {"sizes_of_spin_moments_μB": {"U": 1.65}, "net_spin_moment_μB_per_formula_unit": 2.0}, "list_of_orders": [{"order": "spins opposed in all of the U–U pairs at 3.93 Å, none at 4.01 Å and none at 6.58 Å", "energy_meV_per_magnetic_atom": -0.1}, {"order": "spins opposed in all of the U–U pairs at 3.93 Å, none at 4.01 Å and half at 6.58 Å", "energy_meV_per_magnetic_atom": -0.1}, {"order": "spins opposed in all of the U–U pairs at 3.93 Å, none at 4.01 Å and all at 6.58 Å", "energy_meV_per_magnetic_atom": 0.0}, {"order": "parallel spins", "energy_meV_per_magnetic_atom": 0}]}, "structure": {"cell": {"a": 7.277, "b": 10.672, "c": 9.162, "beta": 103.76}, "sites": [["N", "4e", 0.0465, 0.1277, 0.0408], ["H", "4e", 0.0211, 0.5928, 0.6907], ["H", "4e", 0.0209, 0.6389, 0.3721], ["H", "4e", 0.1138, 0.2098, 0.0236], ["H", "4e", 0.1987, 0.6726, 0.6263], ["H", "4e", 0.2643, 0.02, -0.0078], ["H", "4e", 0.2882, 0.0514, 0.1871], ["H", "4e", 0.541, 0.1825, 1.0284], ["U", "4e", 0.2738, 0.0026, 0.5897], ["C", "4e", 0.0955, 0.597, 0.6009], ["C", "4e", 0.1901, 0.0258, 0.0824], ["P", "4e", 0.427, 0.2384, 0.8996], ["O", "4e", 0.2701, 0.1893, 0.4502], ["O", "4e", 0.3421, 0.1318, 0.7936], ["O", "4e", 0.4491, 0.6766, 0.1694], ["F", "4e", 0.0325, 0.6035, 0.9353], ["F", "4e", 0.1396, 0.5952, 0.2457], ["F", "4e", 0.403, 0.5619, 0.8898]], "relaxed_in": "r²SCAN+rVV10", "starting_structure": "a measured one from the Crystallography Open Database"}, "ground_state": {"method": "r²SCAN+rVV10", "program": "dft", "energy_above_hull_meV_per_atom": 68}, "notes_on_the_results": {"notes": ["The formula unit of a net moment is C2H7F3NO3PU.", "By their coarse meshes of k-points, the list's energies can be several meV off.", "The lowest orders that were compared lie within 1 meV per magnetic atom of each other, so in this method the crystal would order only below about 10 K, if at all, unless other pairs of spins couple more strongly.", "The magnetic order is undecided, since the lowest states are too close to rank with confidence. One of them has opposed spins and no net moment, and the values are for another.", "No state is clearly lower than this one, of those found from 15 collinear starts. The list's distances and energies, per U, are from rougher runs with fewer k-points, on the structure relaxed from parallel spins. With the full k-points, and relaxed only where that promised a gain, the best other state lies 0.1 meV per U lower. That is so slight that parallel spins are shown by convention. The gap depends on the order: in r²SCAN+rVV10 and on the same k-points, another state, with opposed spins and no net moment, has a gap that is 0.07 eV wider. The list leaves out further states, from +0.1 up.", "The ground state's band edges weren't searched for again with spin–orbit coupling, so its gap with that may be too wide."]}}